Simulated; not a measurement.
{"property": "core-level binding energies and their shifts (XPS)", "surface": "bare W(110)", "species": "MeSH (methanethiol), after a reaction on the surface. It is split into CH3S (bonded to the surface's W) and H (bonded to the surface's W). Within the adsorbate 1 S–H bond opened.", "structure_from": "r²SCAN+rVV10 in our DFT code relaxed it, after a search with a learned potential. That search was for the whole adsorbate and met this product on the way, so other products may lie lower, and the barrier to it wasn't calculated. In that functional it lies at -3.60 eV from the clean slab and the free adsorbate.", "series": ["Core levels of the products of the adsorption of H2S and the thiols, RSH, on bare W(110), changing the group R", "Core levels of the products of the adsorption of MeSH on the close-packed faces of bare metals, changing the metal", "Core levels of the products of the adsorption of MeSH on the metals, nitrides and oxides that meet in selective deposition, changing the surface"], "slab": "The slab was cut from the bulk crystal, with 4 atomic layers. The lowest 2 are held at the bulk's places. Here its cell has 64 W, C, S and 4 H in all, on 1.13 nm², which makes 0.88 of the added species per nm².", "definition": "A binding energy is the energy that takes one electron out of that atom's core shell, with the other electrons relaxed and the nuclei held, as in the main line of an X-ray photoelectron spectrum (XPS). It counts from the Fermi level. For a shift from a gas, the clean face's work function is added. A shift is this line less the other, so that a positive one is a higher binding energy. Its initial-state part is the change in the depth of the shell's Kohn–Sham level without a hole, and its final-state part is the rest, which is negative where the hole is better screened. Satellites, multiplets and vibrations are left out.", "method": "Plane-wave PAW DFT in VASP 6.6.1, in r²SCAN, RPBE and PBEsol, all on that one structure, with a cutoff of 450 eV, real-space projectors, Gaussian smearing of 0.15 eV, a Γ-centred 3×3 mesh, and the Coulomb kernel cut off across the vacuum. The PAW files are W_sv_GW, C, S_GW and H. Each energy is the difference of two self-consistent total energies, with and without the hole (ΔSCF). The hole is spherical and has no spin, and the rest of the core is frozen. The runs have no spin. The electron goes to the Fermi level. Our own classical correction, for a charge and its mirror image with the calculated dipole, takes out the repulsion of the hole's periodic images. Charges are Bader's, from critic2, and count the hole's own. They're only a rough guide to a shift, since a hole makes its atom's basin swell, and the border between two atoms of one element moves easily. So a species' gain of Bader electrons overstates what the hole draws from the slab, most of all where its atom is bonded to the surface. A bond here is a distance within about 0.4 Å of the sum of two covalent radii.", "scale": "The calculation gives only differences, so each functional is made to match one measured line of each element, which no shift depends on: S 2p3/2 at 170.2 eV in H2S gas (as given by Jolly, 1980); C 1s at 290.84 eV in CH4 gas (as given by Wang and Chong, 2025); W 4f7/2 at 31.4 eV from the Fermi level in tungsten (as given by the X-Ray Data Booklet).", "known_errors": "Our lab check was on faces of metals, clean and with atoms or small molecules. r²SCAN missed 19 measured shifts of the substrate's own top atoms by 0.07 eV on average, or 20% of their mean size (RPBE by 0.06 eV and PBEsol by 0.06 eV), and by 0.1 at most, and had the right sign in 15 of the 15 of 0.2 eV or more. It missed 34 binding energies by 0.20 eV on average, or 0.05% (RPBE by 0.26 eV and PBEsol by 0.27 eV), and by 0.7 at most. In a change of those from one species or surface to another it missed by 0.29 eV, or 23% of the changes' mean size. That met our own marks. It had no case like this one, with such a species on this sort of substrate, so these values' errors may be larger. On the molecules by which we chose the PAW files, r²SCAN's shifts differed on average from those of all-electron PySCF, whose whole core relaxes, by 0.29 eV for S (6%; 6 molecules; 0.05 eV in the final-state part alone), 0.05 eV for C (1%; 10 molecules; 0.03 eV in the final-state part alone) and 0.07 eV for W (1%; 4 molecules; 0.03 eV in the final-state part alone). In tests on Al, Cu or Ru, a line moved by 0.02 eV on average and 0.07 at most with the holes twice as far apart, at the same coverage (6 holes, in PBEsol); by 0.01 eV on average and 0.02 at most with a finer k-mesh (6 holes, in PBEsol); by 0.04 eV on average and 0.14 at most with a cutoff of 600 eV and exact projectors (6 holes, in r²SCAN). At the top of a tall species the holes' distance moved one by 0.11 eV. No thicker slab of a metal was tested. No shift of a surface species from a free molecule was checked against measurements, and such a one also has the error of the face's vacuum level. The lines are for this coverage, and include the field of the species in the other cells. In three PBEsol tests outside metals, a quarter of the coverage moved a line by 0.14 to 0.37 eV, or 14 to 27% of the species' change to the vacuum level. A line also depends on its structure: bonds 0.02 Å shorter moved one molecule's Hf 4f by 0.22 eV.", "substrate": {"about": "Its own lines are of a hole in a supercell of 64 atoms of the bulk crystal, at the slab's calculated lattice. The scales' crystals have lattices of their own, so even a pure metal's line can differ a little from the one that sets its scale.", "binding_energy_eV": {"W 4f7/2": {"r²SCAN": 31.39, "RPBE": 31.39, "PBEsol": 31.39}}, "clean_face's_work_function_eV": {"r²SCAN": 4.92, "RPBE": 4.68, "PBEsol": 4.92}, "work_function_with_the_species_in_r²SCAN_eV": 4.15}, "lines": [{"line": "S 2p3/2", "atom": "S1", "which_is": "S in CH3S, bonded to C, and to 3 W of the surface", "atoms_like_it_with_itself": 1, "bond_lengths_ang": {"C": [1.83], "surface W": [2.41, 2.42, 2.45]}, "height_over_the_clean_face's_outermost_heavy_atom_ang": 1.8, "binding_energy_eV": {"r²SCAN": 163.04, "RPBE": 163.07, "PBEsol": 163.13}, "shifts": [{"from": "free MeSH's S bonded to H and C", "eV": {"r²SCAN": -1.5, "RPBE": -1.7, "PBEsol": -1.46}, "initial-state_part_in_r²SCAN_eV": 2.38, "final-state_part_in_r²SCAN_eV": -3.88}], "in_r²SCAN": {"bader_charge_without_and_with_the_hole_e": [-0.69, -0.59], "species'_gain_of_bader_electrons_with_the_hole": 0.78, "correction_for_the_hole's_images_already_included_eV": 0.0}}, {"line": "C 1s", "atom": "C2", "which_is": "C in CH3S, bonded to 3 H and S", "atoms_like_it_with_itself": 1, "bond_lengths_ang": {"H": [1.09, 1.09, 1.09], "S": [1.83]}, "height_over_the_clean_face's_outermost_heavy_atom_ang": 3.6, "binding_energy_eV": {"r²SCAN": 284.84, "RPBE": 284.85, "PBEsol": 284.85}, "shifts": [{"from": "free MeSH's C bonded to 3 H and S", "eV": {"r²SCAN": -1.84, "RPBE": -2.01, "PBEsol": -1.84}, "initial-state_part_in_r²SCAN_eV": 1.34, "final-state_part_in_r²SCAN_eV": -3.18}], "in_r²SCAN": {"bader_charge_without_and_with_the_hole_e": [-0.16, -1.09], "species'_gain_of_bader_electrons_with_the_hole": 0.74, "correction_for_the_hole's_images_already_included_eV": -0.05}}, {"line": "W 4f7/2", "atom": "W3", "which_is": "surface W bonded to H and 10 W, and to S of the species", "atoms_like_it_with_itself": 1, "bond_lengths_ang": {"H": [2.03], "W": "2.70 to 3.20", "species S": [2.45]}, "height_over_the_clean_face's_outermost_heavy_atom_ang": 0.1, "binding_energy_eV": {"r²SCAN": 31.33, "RPBE": 31.33, "PBEsol": 31.33}, "shifts": [{"from": "the substrate's own line", "eV": {"r²SCAN": -0.06, "RPBE": -0.06, "PBEsol": -0.06}, "initial-state_part_in_r²SCAN_eV": 0.1, "final-state_part_in_r²SCAN_eV": -0.16}], "in_r²SCAN": {"bader_charge_without_and_with_the_hole_e": [0.31, -0.27], "correction_for_the_hole's_images_already_included_eV": 0.0}}, {"line": "W 4f7/2", "atom": "W4", "which_is": "surface W bonded to H and 10 W", "atoms_like_it_with_itself": 2, "bond_lengths_ang": {"H": [1.9], "W": "2.69 to 3.16"}, "height_over_the_clean_face's_outermost_heavy_atom_ang": 0.0, "binding_energy_eV": {"r²SCAN": 31.2, "RPBE": 31.2, "PBEsol": 31.2}, "shifts": [{"from": "the substrate's own line", "eV": {"r²SCAN": -0.19, "RPBE": -0.19, "PBEsol": -0.19}, "initial-state_part_in_r²SCAN_eV": -0.05, "final-state_part_in_r²SCAN_eV": -0.14}], "in_r²SCAN": {"bader_charge_without_and_with_the_hole_e": [0.12, -0.46], "range_of_the_like_atoms'_initial-state_shifts_from_this_one_eV": [0.0, 0.07], "correction_for_the_hole's_images_already_included_eV": 0.0}}, {"line": "W 4f7/2", "atom": "W5", "which_is": "surface W bonded to 10 W, and to S of the species", "atoms_like_it_with_itself": 2, "bond_lengths_ang": {"W": "2.68 to 3.24", "species S": [2.42]}, "height_over_the_clean_face's_outermost_heavy_atom_ang": 0.0, "binding_energy_eV": {"r²SCAN": 31.18, "RPBE": 31.18, "PBEsol": 31.19}, "shifts": [{"from": "the substrate's own line", "eV": {"r²SCAN": -0.21, "RPBE": -0.21, "PBEsol": -0.2}, "initial-state_part_in_r²SCAN_eV": -0.04, "final-state_part_in_r²SCAN_eV": -0.17}], "in_r²SCAN": {"bader_charge_without_and_with_the_hole_e": [0.14, -0.43], "correction_for_the_hole's_images_already_included_eV": 0.0}}], "agreement_of_the_functionals": {"shifts_whose_sign_they_agree_on": 4, "shifts_whose_sign_they_disagree_on": 0, "other_shifts_within_0.1_eV_of_zero_in_one_or_more": 1, "their_mean_span": "0.09 eV, or 11% of the shifts' mean size"}, "clean_face's_top_atoms'_binding_energies_in_r²SCAN_eV": ["W bonded to 10 W, 0.0 Å deep: 31.16", "W bonded to 14 W, 2.2 Å deep: 31.40"], "structure": {"about": "In Å, with z along the outward normal. The atoms with lines are numbered, and the rest of the species and the slab's nearest atoms follow.", "cell_ang": [[10.951, 0.0, 0.0], [-3.65, 10.325, 0.0], [0.0, 0.0, 21.0]], "atoms": ["S1 0.00 0.00 0.00", "C2 -0.21 0.16 1.81", "W3 -1.45 1.05 -1.67", "W4 -4.18 1.02 -1.73", "W5 -0.51 -1.62 -1.73", "H -1.19 -0.25 2.06", "H 0.59 -0.40 2.29", "H -0.15 1.22 2.05", "H -2.93 0.14 -0.62", "W 1.33 1.04 -1.72", "W 0.40 -4.15 -1.75", "W -3.25 2.31 -3.91", "W -5.09 -0.26 -3.92", "W -2.34 3.60 -1.75", "W -1.44 -2.87 -3.94", "W 0.39 -0.27 -3.91", "W -6.90 1.02 -1.75", "W -5.08 3.60 -1.75", "W -0.51 2.31 -3.91", "W -2.34 -0.28 -3.90", "W -3.27 -1.58 -1.75", "W 2.26 -1.59 -1.72", "W 1.30 -2.85 -3.91", "W -2.34 -4.14 -1.76", "W -5.99 2.31 -3.92", "W 0.38 3.61 -1.76", "W -6.01 -1.55 -1.75"]}, "run_times": ["the ground state of a slab in VASP, in PBEsol and then RPBE and then r²SCAN (70 atoms): 5,850 s on 16 vCPUs (AMD EPYC).", "a core hole of a slab in VASP, in PBEsol and then RPBE and then r²SCAN, 5 runs (70 atoms): 2,888 to 6,496 s each on 16 vCPUs (AMD EPYC, Intel Xeon)."]}